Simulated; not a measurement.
{"formula": "In2TiO3", "space_group": "Pnma", "property": "surface energy and band edges", "of": {"face": "(1 0 1)", "termination": "In, with In at 0.52 Å and O at 0.64 Å beneath it as cut"}, "method": {"name": "r²SCAN+U (U = 1.4 eV on Ti) on a slab, with HSE06 for the band edges that are marked so", "program": "dft", "known_error": "In our tests on ten faces, ionisation energies were on average 0.4 eV off in HSE06 and 0.8 in r²SCAN, and up to 1.1 and 1.7 too low (MgO), and seven faces' affinities 0.3 and 0.4 eV off on average, and up to 0.9 and 1.2; the surface energy is untested. No slab in those tests had a U."}, "notes": ["The cut breaks 7.0 In–O (2.23 to 2.48 Å) bonds per nm², for the two new faces together.", "With a U, the d or f electrons at a face may have several states, and no other was sought.", "The slab is bare and stoichiometric. A learned potential (PET-OMat) chose its cut and starting positions, from which r²SCAN+U relaxed it, with its middle held. A reconstruction may have been missed.", "The remaining notes are on the crystal's structure and ground state.", "In our tests on oxides, the gap in r²SCAN with a U missed measured ones by 0.5 eV on average, and was about as often too wide as too narrow."], "caution": "Some of these results are doubtful; see the notes after them.", "values": {"surface_energy_J_per_m2": 0.19, "ionisation_energy_eV": 4.68, "electron_affinity_eV": 3.37, "ionisation_energy_hse06_eV": 4.77, "electron_affinity_hse06_eV": 3.15, "gap_at_face_eV": 1.3, "tensile_surface_stress_averaged_over_directions_N_per_m": 0.3, "outer_atoms_move_out_from_slab_middle_A": {"In": -0.03}}, "structure": {"cell": {"a": 12.194, "b": 3.67, "c": 9.59}, "sites": [["In", "4c", 0.1005, 0.25, 0.1274], ["In", "4c", 0.1526, 0.25, 0.7513], ["Ti", "4c", 0.4021, 0.25, 0.9507], ["O", "4c", 0.0489, 0.25, 0.4404], ["O", "4c", 0.3011, 0.25, 0.0852], ["O", "4c", 0.334, 0.25, 0.778]], "relaxed_in": "r²SCAN+U (U = 1.4 eV on Ti)", "starting_structure": "a guess, made by putting other elements into another crystal's structure, and relaxing or resizing it with learned potentials", "slab": {"atoms": 72, "thickness_A": 22.6, "surface_cell": {"a": 3.67, "b": 15.51, "gamma": 90.0}}}, "ground_state": {"method": "r²SCAN+U", "program": "dft", "energy_above_hull_meV_per_atom": 119, "magnetic_order": "none"}, "notes_on_the_results": {"notes": ["Relaxing moves In atoms by up to 2.7 Å, so the values are of a face that has rearranged, and may no longer end as it was cut.", "The remaining notes are on the crystal's structure and ground state.", "The crystal's relaxation moved far from the starting structure."]}, "run_times": {"this_property": ["The learned potential PET-OMat, first guess at the structure, which DFT may not use (24 atoms): 12 s on 4 vCPUs (AMD EPYC).", "The learned potential PET-OMat, screening and relaxations of candidate slabs, 4 runs: from 1.9 min (at most 128 atoms, 1 face) to 9.2 min (at most 128 atoms, 13 faces) on 16 vCPUs, summing to 23 min.", "r²SCAN+U relaxation in a fixed cell, 5 runs (cell with vacuum): from 61 s (48 atoms, 6 k-points, 11 steps) to 4.8 min (96 atoms, 6 k-points, 12 steps) on 16 vCPUs (Intel Xeon), summing to 13 min.", "r²SCAN+U single point, 8 runs: from 15 s (48 atoms, 18 k-points) to 1.8 min (96 atoms, 6 k-points, cell with vacuum) on 16 vCPUs, summing to 5.3 min.", "r²SCAN+U single point, 2 runs: 31 s (24 atoms, 48 k-points) and 49 s (48 atoms, 4 k-points, cell with vacuum) on 4 vCPUs (Intel Xeon).", "r²SCAN+U single point with band energies, 2 runs (cell with vacuum): 44 s (72 atoms, 12 k-points, bands at 21 k-points) and 5.5 min (96 atoms, 9 k-points, bands at 17 k-points) on 16 vCPUs.", "r²SCAN+U single point with band energies, 2 runs (24 atoms, bands at 1 k-point): 24 s (24 k-points) and 39 s (48 k-points) on 4 vCPUs (Intel Xeon).", "HSE06 single point with band energies (24 atoms, 48 k-points, bands at 3 k-points): 55 s on 32 vCPUs (Intel Xeon).", "HSE06 single point, 2 runs (48 atoms, 4 k-points, cell with vacuum): 32 to 75 s each on 16 vCPUs.", "Together these used 14 vCPU-hours.", "These runs were for 3 cuts of its faces together."]}}